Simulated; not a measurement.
{"formula": "Sc2InS", "space_group": "R3m", "property": "relaxed structure and formation energy", "method": {"name": "r²SCAN", "program": "dft", "known_error": "On compounds other than oxides and halides in our tests, it missed measured formation enthalpies by 0.06 eV per atom and volumes by 1.6% on average. Its competing phases and elements may have used one too. Put on one zero, their energies agreed within 0.13 meV per atom in nine of ten, but about one magnetic run in fifty ended in another state."}, "notes": ["A learned potential took the relaxation's first steps, and DFT finished it. No distortion of lower symmetry was looked for, except any that an order of spins or orbitals brings, so the crystal may be unstable against one.", "The hull is built from a list of measured and predicted phases of these elements, in the same method. Most of those were relaxed by a learned potential and then loosely by DFT, which in a few left the potential's cell as it was.", "In our tests the cohesive energies of 22 transition metals missed by 0.4 eV per atom on average, and a compound carries its elements' errors in proportion.", "The states at the Fermi level are averaged over about 0.1 eV.", "A label such as Sc1 counts that element's sites, in the structure's order.", "The formation energy is relative to hcp Sc (ferromagnetic in r²SCAN, unlike the real metal; the moments lower that metal by about 40 meV per Sc atom), tetragonal In and orthorhombic S₈."], "caution": "Some of these results are doubtful; see the notes after them.", "structure": {"cell": {"a": 3.55, "c": 23.085}, "sites": [["Sc", "3a", 0, 0, 0], ["Sc", "3a", 0, 0, 0.2041], ["In", "3a", 0, 0, 0.4352], ["S", "3a", 0, 0, 0.6031]], "relaxed_in": "r²SCAN", "before_relaxation": {"source": "a calculated one from the Alexandria database", "space_group": "R3m", "cell": {"a": 3.551, "c": 23.234}, "sites": [["Sc", "3a", 0, 0, 0], ["Sc", "3a", 0, 0, 0.2049], ["In", "3a", 0, 0, 0.4356], ["S", "3a", 0, 0, 0.6033]]}}, "values": {"formation_energy_eV_per_atom": -1.284, "energy_above_hull_meV_per_atom": 55, "cohesive_energy_eV_per_atom": 4.64, "band_gap_eV": 0.0, "states_at_fermi_level_per_eV_per_atom": 0.46, "unenhanced_sommerfeld_coefficient_mJ_per_K2_per_mol_of_atoms": 1.09, "density_g_per_cm3": 4.68, "volume_Å3_per_atom": 20.99, "magnetic_order": "none", "dimensions_of_bonding": 3, "is_polar": true, "nearest_neighbours_Å": {"Sc–S": 2.52, "Sc–In": 3.12}, "neighbours": {"Sc1": "3 S at 2.52 Å, 3 In at 3.12 Å and 9 Sc (6 at 3.55 and 3 at 3.62 Å)", "Sc2": "3 S at 2.55 Å, 3 In at 3.13 Å and 9 Sc (6 at 3.55 and 3 at 3.62 Å)", "In": "6 Sc (3 at 3.12 and 3 at 3.13 Å) and 6 In at 3.55 Å", "S": "6 Sc (3 at 2.52 and 3 at 2.55 Å) [SSc₆ octahedron]"}, "lowest_mixture_of_other_formulas": [{"formula": "ScIn", "space_group": "P4/mmm", "share_of_atoms": 0.5, "formation_energy_eV_per_atom": -0.556, "structure_is_from": "the Materials Project"}, {"formula": "ScS", "space_group": "P6_3/mmc", "share_of_atoms": 0.5, "formation_energy_eV_per_atom": -2.123, "structure_is_by_analogy": true}], "energy_above_that_mixture_meV_per_atom": 55}, "notes_on_the_results": {"notes": ["Through its 3 S, each Sc shares edges with 3 Sc, and corners with 9 Sc (Sc–S–Sc 88 to 179°). That count leaves out In.", "Another structure of this formula, one from Alexandria in space group R-3m, lies 32 meV per atom below the crystal. That structure has a formation energy of −1.317 eV per atom and 20.9 Å³ per atom, and is listed with 4 atoms in its primitive cell. On its own mesh of k-points, that structure's gap is zero in r²SCAN.", "No lower state came from starting with parallel or opposed spins."]}, "run_times": {"relaxation_and_ground_state": ["The learned potential PET-MAD, first guess at the structure, which DFT may not use (4 atoms): 12 s on 4 vCPUs (Intel Xeon).", "r²SCAN single point, 8 runs: from 9 s (4 atoms, 400 k-points, light settings) to 35 s (8 atoms, 200 k-points, spin-polarised, light settings) on 4 vCPUs (AMD EPYC), summing to 2.4 min.", "r²SCAN relaxation (4 atoms, 512 k-points, 4 steps): 14 s on 4 vCPUs (AMD EPYC).", "r²SCAN relaxation (4 atoms, 2,700 k-points, 4 steps): 15 s on 16 vCPUs (AMD EPYC).", "r²SCAN single point with band energies (4 atoms, 578 k-points, bands at 267 k-points): 18 s on 4 vCPUs (AMD EPYC).", "Together these used 16 vCPU-minutes."]}}